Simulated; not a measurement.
{"formula": "V3C", "space_group": "Pnma", "property": "Bader charges", "method": {"name": "r²SCAN, with Bader's analysis of the density", "program": "our DFT code", "known_error": "In our tests on over 100 crystals, our DFT code's and VASP's mean charges of an element differed by 0.01 e in the median, and by about 0.3 e at most, in perchlorates, where our DFT code's match a calculation with all the electrons."}, "notes": ["A Bader charge is not an oxidation state: in a salt it's usually smaller, and in an alloy it also counts how the atoms share the space.", "Our own script averages the atoms' charges, and gives any maximum of the density on a bond between two like atoms of a non-metal or metalloid to those atoms.", "Electrons between the atoms, as in an electride, count as an atom's unless the density has a maximum there."], "structure": {"cell": {"a": 5.468, "b": 6.58, "c": 4.841}, "sites": [["V", "4c", 0.0313, 0.25, 0.1614], ["V", "8d", 0.1774, 0.0594, 0.6548], ["C", "4c", 0.3676, 0.25, 0.9486]], "relaxed_in": "r²SCAN", "starting_structure": "a guess, made by putting other elements into another crystal's structure, and relaxing or resizing it with learned potentials"}, "values": {"mean_charges_e": {"V": 0.64, "C": -1.92}, "mean_basin_volumes_Å3": {"V": 10.9, "C": 10.9}}, "ground_state": {"method": "r²SCAN", "program": "our DFT code", "energy_above_hull_meV_per_atom": 54, "magnetic_order": "none"}, "notes_on_the_results": {"notes": ["The remaining notes are on the crystal's structure and ground state.", "Another structure of this formula, one from Alexandria in space group Cmcm, lies 25 meV per atom below the crystal."]}, "run_times": {"this_property": ["Our DFT code, r²SCAN single point with Bader charges (16 atoms, 504 k-points): 25 s on 16 vCPUs (Intel Xeon)."]}}